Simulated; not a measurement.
{"formula": "Ti6InBi", "space_group": "Pm-3", "property": "magnetic ground state among collinear orders", "method": {"name": "r²SCAN", "program": "dft", "known_error": "On metals with no moment on V to Ni or in an f shell in our tests, it told rightly whether a magnet has a net moment or is an antiferromagnet in 4 of 7, gave moments to 7 of 18 that have no magnetic order, and made weak magnets' moments several times too large. Its competing phases and elements may have used any of our builds. Put on one zero, their energies agreed within 0.13 meV per atom in nine of ten, but about one magnetic run in fifty ended in another state."}, "notes": ["The moments are spins alone, and a site's is that within a sphere whose radius is about 0.4 of its atom's shortest bond.", "The values with spin–orbit coupling rest on a further run, with no atom moved and the spins started along c. All the others leave it out.", "r²SCAN can give a metal moments that are too large, or that the real one lacks, and can choose the wrong order."], "caution": "Some of these results are doubtful; see the notes after them.", "values": {"magnetic_order": "ferromagnetic", "kind_of_order_is_decided_in_this_method": true, "net_moment_μB_per_formula_unit": 6.9, "magnetisation_T": 0.54, "site_moments_μB": {"Ti": 0.81, "In": -0.03, "Bi": -0.04}, "spin_polarisation_at_fermi_level_percent": -7, "with_spin_orbit": {"sizes_of_spin_moments_μB": {"Ti": 0.79}, "net_spin_moment_μB_per_formula_unit": 6.76}, "without_it_on_the_same_k_points": {"sizes_of_spin_moments_μB": {"Ti": 0.79}, "net_spin_moment_μB_per_formula_unit": 6.76}, "list_of_orders": [{"order": "parallel spins", "energy_meV_per_magnetic_atom": 0}, {"order": "spins opposed in half of the Ti–Ti pairs at 2.61 Å, half at 2.70 Å and all at 3.25 Å (0.8 μB on only 2/3 of the Ti)", "energy_meV_per_magnetic_atom": 16.4}, {"order": "spins opposed in none of the Ti–Ti pairs at 2.61 Å, all at 2.70 Å and half at 3.25 Å (0.6 μB on Ti)", "energy_meV_per_magnetic_atom": 27}, {"order": "spins opposed in none of the Ti–Ti pairs at 2.61 Å, 1/3 at 2.70 Å and 2/3 at 3.25 Å", "energy_meV_per_magnetic_atom": 30}, {"order": "spins opposed in all of the Ti–Ti pairs at 2.61 Å, none at 2.70 Å and half at 3.25 Å (0.5 μB on Ti)", "energy_meV_per_magnetic_atom": 41}]}, "structure": {"cell": {"a": 5.309}, "sites": [["Ti", "6f", 0.2456, 0, 0.5], ["In", "1a", 0, 0, 0], ["Bi", "1b", 0.5, 0.5, 0.5]], "relaxed_in": "r²SCAN", "starting_structure": "a calculated one from the Open Quantum Materials Database"}, "ground_state": {"method": "r²SCAN", "program": "dft", "energy_above_hull_meV_per_atom": 0}, "notes_on_the_results": {"notes": ["By their coarse meshes of k-points, the list's energies can be several meV off.", "The polarisation is averaged over about 0.1 eV, and is negative since it favours the minority spin.", "This is the lowest state found from ten collinear starts. The list's distances and energies, per Ti, are from rougher runs with fewer k-points, on the structure relaxed from parallel spins. With the two compared states relaxed and with the full k-points, the best other state lies 13.7 meV per Ti higher. The list leaves out further states, from +31 up."]}}